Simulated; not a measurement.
{"formula": "AgV2(PO4)(P2O7)", "space_group": "C2/c", "property": "effective masses", "method": {"name": "r²SCAN+U without spin–orbit coupling or phonons, as the bare bands' conductivity masses, averaged over each edge's carriers at 300 K", "program": "The DFT code and BoltzTraP2 26.3.1"}, "notes": ["A carrier's mass is the harmonic mean over directions.", "The distance to the next band is the least at one k-point, among the states within 0.1 eV of the edge.", "A density-of-states mass is that of one band with both spins which would hold as many carriers.", "The moments are held in their order, which a real crystal may have lost at 300 K. Another order, even of nearly the same energy, can halve or double a heavy mass.", "These masses can depend strongly on the U, and with the same U two codes differed by a quarter in one of our tests. Real carriers in such a crystal may hop as small polarons, which are left out.", "Coordinates of k are in the reciprocal axes of the conventional cell.", "The remaining notes are on the crystal's structure and ground state.", "In our tests on oxides, the gap in r²SCAN with a U missed measured ones by 0.5 eV on average, and was about as often too wide as too narrow.", "r²SCAN+U can choose the wrong magnetic order, or give one to a crystal that really has none."], "caution": "Some of these results are doubtful; see the notes after them.", "structure": {"cell": {"a": 11.586, "b": 8.568, "c": 8.765, "beta": 114.37}, "sites": [["Ag", "4c", 0.25, 0.25, 0], ["V", "8f", 0.1249, 0.2389, 0.5406], ["P", "4e", 0, 0.9581, 0.25], ["P", "8f", 0.1121, 0.438, 0.215], ["O", "4e", 0, 0.5155, 0.25], ["O", "8f", 0.0552, 0.3311, 0.0648], ["O", "8f", 0.0702, 0.0551, 0.4064], ["O", "8f", 0.1004, 0.1477, 0.7283], ["O", "8f", 0.1876, 0.4276, 0.6927], ["O", "8f", 0.1878, 0.344, 0.3762]], "relaxed_in": "r²SCAN+U (U = 1 eV on V)", "starting_structure": "a calculated one from the Alexandria database"}, "values": {"electron_mass_mₑ": 6.2, "electron_masses_by_direction_mₑ": {"along c": 4.0, "along b": 4.9, "normal to the bc plane": 30}, "electron_density_of_states_mass_mₑ": 4.1, "effective_density_of_conduction_states_at_300_K_per_cm3": 2.1e+20, "conduction_bottom_at": "zone-boundary point k = (1, 0, 0)", "distance_to_the_next_conduction_band_of_its_spin_eV": 0.0, "distance_to_the_conduction_bottom_of_the_other_spin_eV": 1.23, "hole_mass_mₑ": 6.8, "hole_masses_by_direction_mₑ": {"at 2° from [101]": 3.8, "at 16° from [10−1]": 11, "along b": 13}, "hole_density_of_states_mass_mₑ": 3.3, "effective_density_of_valence_states_at_300_K_per_cm3": 1.5e+20, "valence_top_at": "zone-boundary point k = (1, 0, 0)", "distance_to_the_next_valence_band_of_its_spin_eV": 0.04, "distance_to_the_valence_top_of_the_other_spin_eV": 1.04}, "ground_state": {"method": "r²SCAN+U", "program": "dft", "energy_above_hull_meV_per_atom": 7, "magnetic_order": "ferromagnetic"}, "notes_on_the_results": {"notes": ["The gap of these bands, 1.35 eV, is well under HSE06's, 2.89, but HSE06 can overstate the gaps of such compounds, so either may be the nearer."], "on_the_method": {"known_error": "We have no test on magnets or on bands as narrow as its electrons' and holes', whose masses depend strongly on the functional and the U, and whose real carriers often hop as small polarons."}}, "run_times": {"this_property": ["r²SCAN+U single point with band energies, 5 runs (34 atoms, 144 k-points, spin-polarised): from 54 s (bands at 46 k-points) to 2.7 min (bands at 320 k-points) on 16 vCPUs (AMD EPYC), summing to 9.3 min.", "BoltzTraP2, band interpolation and Boltzmann transport (34 atoms, 11 bands, 307 irreducible k-points): 7 s on 4 vCPUs (AMD EPYC).", "Together these used 2.5 vCPU-hours."]}}